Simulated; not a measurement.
{"formula": "Ba2Au3", "space_group": "Cmcm", "property": "relaxed structure and formation energy", "method": {"name": "r²SCAN", "program": "our DFT code", "known_error": "On alloys and other crystals with few anions or none in our tests, it missed measured formation enthalpies by 0.05 eV per atom and volumes by 1.5% on average. Its competing phases and elements may have used any of our builds. Put on one zero, their energies agreed within 0.13 meV per atom in nine of ten, but about one magnetic run in fifty ended in another state."}, "notes": ["A learned potential took the relaxation's first steps, and DFT finished it. No distortion of lower symmetry was looked for, except any that an order of spins or orbitals brings, so the crystal may be unstable against one.", "The values with spin–orbit coupling rest on a further run, with no atom moved. All the others leave it out. In our tests on six compounds, our DFT code and VASP differed by 0.01 eV per atom on average in the coupling's effect on the formation energy.", "The hull is built from a list of measured and predicted phases of these elements, in the same method. Most of those were relaxed by a learned potential and then loosely by DFT, which in a few left the potential's cell as it was.", "In our tests the cohesive energies of 22 transition metals missed by 0.4 eV per atom on average, and a compound carries its elements' errors in proportion.", "The states at the Fermi level are averaged over about 0.1 eV.", "A label such as Ba1 counts that element's sites, in the structure's order.", "The formation energy is relative to bcc Ba and fcc Au.", "Our list of phases has no other structure of this formula, so none was compared."], "values": {"formation_energy_eV_per_atom": -0.8, "energy_above_hull_meV_per_atom": 5, "cohesive_energy_eV_per_atom": 3.67, "band_gap_eV": 0.0, "states_at_fermi_level_per_eV_per_atom": 0.53, "unenhanced_sommerfeld_coefficient_mJ_per_K2_per_mol_of_atoms": 1.26, "density_g_per_cm3": 9.31, "volume_Å3_per_atom": 30.88, "magnetic_order": "none", "formation_energy_with_spin_orbit_eV_per_atom": -0.784, "band_gap_with_spin_orbit_eV": 0.0, "states_at_fermi_level_with_spin_orbit_per_eV_per_atom": 0.53, "dimensions_of_bonding": 3, "is_polar": false, "nearest_neighbours_Å": {"Au–Au": 2.78, "Ba–Au": 3.3}, "neighbours": {"Ba1": "12 Au (4 at 3.49, 6 at 3.53 and 2 at 3.88 Å)", "Ba2": "7 Au (4 at 3.30, 2 at 3.32 and 1 at 3.65 Å)", "Au1": "3 Au (1 at 2.78 and 2 at 2.97 Å) and 6 Ba (2 at 3.32 and 4 at 3.53 Å)", "Au2": "3 Au at 2.78 Å and 6 Ba (4 at 3.49 and 2 at 3.53 Å)", "Au3": "2 Au at 2.97 Å (106° apart) and 7 Ba (4 at 3.30, 1 at 3.65 and 2 at 3.88 Å)"}, "lowest_mixture_of_other_formulas": [{"formula": "Ba3Au5", "space_group": "Cmcm", "share_of_atoms": 0.8, "formation_energy_eV_per_atom": -0.81, "structure_is_by_analogy": true}, {"formula": "BaAu", "space_group": "Pnma", "share_of_atoms": 0.2, "formation_energy_eV_per_atom": -0.789, "structure_is_from": "the Materials Project"}], "energy_above_that_mixture_meV_per_atom": 5}, "structure": {"cell": {"a": 4.338, "b": 29.877, "c": 4.765}, "sites": [["Ba", "4c", 0, 0.0692, 0.25], ["Ba", "4c", 0, 0.7989, 0.25], ["Au", "4c", 0, 0.3828, 0.25], ["Au", "4c", 0, 0.476, 0.25], ["Au", "4c", 0, 0.6768, 0.25]], "relaxed_in": "r²SCAN", "before_relaxation": {"source": "a calculated one from the Alexandria database", "space_group": "Cmcm", "cell": {"a": 4.384, "b": 30.136, "c": 4.828}, "sites": [["Ba", "4c", 0, 0.0694, 0.25], ["Ba", "4c", 0, 0.7982, 0.25], ["Au", "4c", 0, 0.3823, 0.25], ["Au", "4c", 0, 0.4759, 0.25], ["Au", "4c", 0, 0.6772, 0.25]]}}, "notes_on_the_results": {"notes": ["The relaxed crystal is itself among the listed phases, one from Alexandria.", "No lower state came from starting with parallel or opposed spins."]}, "run_times": {"relaxation_and_ground_state": ["The learned potential PET-MAD, first guess at the structure, which DFT may not use (10 atoms): 11 s on 4 vCPUs (AMD EPYC).", "Our DFT code, r²SCAN single point, 10 runs (10 atoms): from 10 s (120 k-points, light settings) to 35 s (120 k-points, spin-polarised, light settings) on 4 vCPUs (Intel Xeon), summing to 3.4 min.", "Our DFT code, r²SCAN single point, 3 runs: from 7 s (10 atoms, 432 k-points) to 28 s (20 atoms, 100 k-points, spin-polarised, light settings) on 16 vCPUs (AMD EPYC), summing to 54 s.", "Our DFT code, r²SCAN relaxation, 2 runs (10 atoms): 13 s (120 k-points, 5 steps) and 13 s (432 k-points, 4 steps) on 16 vCPUs (AMD EPYC).", "Our DFT code, r²SCAN single point with band energies (10 atoms, 160 k-points, bands at 150 k-points): 14 s on 16 vCPUs (Intel Xeon).", "Our DFT code, r²SCAN single point with density of states (10 atoms, 100 k-points, 800-point k-mesh for the density of states): 15 s on 16 vCPUs (AMD EPYC).", "Our DFT code, r²SCAN+SOC single point with density of states (10 atoms, 100 k-points, 800-point k-mesh for the density of states): 33 s on 16 vCPUs (AMD EPYC).", "Together these used 52 vCPU-minutes."]}}